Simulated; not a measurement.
{"series": "desorption of a radical, as the site changes (reaction: C₂H₅* → C₂H₅(g); crystal: GaAs; face: (001)-β2(2×4); cover of the other sites: none; other atom's group: nothing)", "what_changes": "the site", "about": "These values are gathered from the members' own records, and the series may have further members that aren't given here. A pair of members is compared in the methods that have both. The methods disagree on it if two put it in opposite orders, each by more than any stated margin, and it's otherwise too close to tell if one is within that margin. Signs are counted likewise. A percentage is null where the mean size is within the margin. Agreement between methods doesn't show that they're right.", "quantities": [{"quantity": "the desorption energy, in eV", "methods_and_checks": ["Plane-wave PAW DFT on slabs in the DFT code, with no zero-point terms. A learned potential proposed the structures, r²SCAN+rVV10 converged them, and any other method is a single point on those. Too few measurements were found to check this sort of step. Against the measured barrier to methyl's desorption from GaAs(001), whose face and coverage needn't be ours, r²SCAN+rVV10 was 0.37 eV too low (19% of its size). On the same structures the error was 0.26 eV (13%) in HSE06-D3(BJ), 0.36 eV (18%) in rev-vdW-DF2, 0.74 eV (38%) in RPBE. RPBE has no dispersion term, so can put a state that dispersion binds, as it does a large adsorbed molecule, far too high. The methods' agreement is therefore also counted without it."], "members": [{"member": "at a surface As atom", "r²SCAN+rVV10": 1.34, "HSE06-D3(BJ)": 1.47, "rev-vdW-DF2": 1.39, "RPBE": 0.91}, {"member": "at a surface Ga atom at the trench's edge", "r²SCAN+rVV10": 1.44, "HSE06-D3(BJ)": 1.56, "rev-vdW-DF2": 1.44, "RPBE": 0.91}], "agreement": {"margin": 0.03, "all methods but RPBE": {"on_each_member's_sign": {"agree": 2, "disagree": 0}, "on_each_pair's_order": {"agree": 1, "disagree": 0}}, "all methods": {"on_each_member's_sign": {"agree": 2, "disagree": 0}, "on_each_pair's_order": {"agree": 0, "disagree": 0, "too_close_to_tell": 1}}, "HSE06-D3(BJ) against r²SCAN+rVV10": {"on_each_member's_sign": {"agree": 2, "disagree": 0}, "on_each_pair's_order": {"agree": 1, "disagree": 0}, "mean_difference": 0.125, "mean_absolute_difference_as_percent_of_the_mean_size": 9.0, "mean_absolute_difference_in_changes_between_members_as_percent_of_their_mean_size": 10.0}, "rev-vdW-DF2 against r²SCAN+rVV10": {"on_each_member's_sign": {"agree": 2, "disagree": 0}, "on_each_pair's_order": {"agree": 1, "disagree": 0}, "mean_difference": 0.025, "mean_absolute_difference_as_percent_of_the_mean_size": 1.8, "mean_absolute_difference_in_changes_between_members_as_percent_of_their_mean_size": 50.0}, "RPBE against r²SCAN+rVV10": {"on_each_member's_sign": {"agree": 2, "disagree": 0}, "on_each_pair's_order": {"agree": 0, "disagree": 0, "too_close_to_tell": 1}, "mean_difference": -0.48, "mean_absolute_difference_as_percent_of_the_mean_size": 34.5, "mean_absolute_difference_in_changes_between_members_as_percent_of_their_mean_size": 100.0}}}]}